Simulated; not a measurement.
{"formula": "RuRhPt2", "space_group": "P4mm", "property": "Bader charges", "method": {"name": "r²SCAN, with Bader's analysis of the density", "program": "our DFT code", "known_error": "In our tests on over 100 crystals, our DFT code's and VASP's mean charges of an element differed by 0.01 e in the median, and by about 0.3 e at most, in perchlorates, where our DFT code's match a calculation with all the electrons."}, "notes": ["A Bader charge is not an oxidation state: in a salt it's usually smaller, and in an alloy it also counts how the atoms share the space.", "Our own script averages the atoms' charges, and gives any maximum of the density on a bond between two like atoms of a non-metal or metalloid to those atoms.", "Electrons between the atoms, as in an electride, count as an atom's unless the density has a maximum there.", "The values leave out spin–orbit coupling."], "structure": {"cell": {"a": 2.716, "c": 7.829}, "sites": [["Ru", "1a", 0, 0, 0], ["Rh", "1b", 0.5, 0.5, 0.2274], ["Pt", "1a", 0, 0, 0.4847], ["Pt", "1b", 0.5, 0.5, 0.7527]], "relaxed_in": "r²SCAN", "starting_structure": "a calculated one from the Alexandria database"}, "values": {"mean_charges_e": {"Ru": 0.31, "Rh": 0.04, "Pt": -0.18}, "mean_basin_volumes_Å3": {"Ru": 13.0, "Rh": 13.5, "Pt": 15.6}}, "ground_state": {"method": "r²SCAN", "program": "our DFT code", "energy_above_hull_meV_per_atom": 0, "magnetic_order": "none"}, "run_times": {"this_property": ["Our DFT code, r²SCAN single point with Bader charges (4 atoms, 3,468 k-points): 26 s on 4 vCPUs (AMD EPYC)."]}}